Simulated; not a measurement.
{"formula": "Ag2SnSe2S", "space_group": "Cmc2_1", "property": "point defect", "of": {"defect": "Co on Sn's site"}, "method": {"name": "r²SCAN+rVV10 supercell at one k-point, searched from several starting structures in PBEsol, corrected for its size, and set against HSE06's band edges", "program": "VASP 6.6.1, with our DFT code for the band edges and the permittivity, and pydefect 0.10.1 for the correction", "known_error": "Twenty-nine levels of Ti to Cu, nearly all in tetrahedral semiconductors, were 0.2 eV from measured ones on average, but both in gaps of over 3.5 eV were 0.8 too high; formation energies were 0.5 eV off for Schottky and Frenkel pairs, nearly all in halides, and a like calculation of neutral oxygen vacancies was 0.8 eV off."}, "notes": ["Only the nearest neighbours are listed, so longer bonds may be left out.", "The remaining notes are on the crystal's structure and ground state.", "r²SCAN+rVV10 puts Cu's and Ag's filled d levels too high, so such a compound's gap is typically 0.6 to 1.1 eV too narrow, and can close."], "caution": "Some of these results are doubtful; see the notes after them.", "structure": {"cell": {"a": 12.493, "b": 7.324, "c": 6.826}, "sites": [["Ag", "8b", 0.1465, 0.1598, 0], ["Sn", "4a", 0, 0.3315, 0.4779], ["Se", "8b", 0.1699, 0.178, 0.3801], ["S", "4a", 0, 0.3517, 0.8466]], "relaxed_in": "r²SCAN+rVV10", "starting_structure": "a calculated one from the Alexandria database"}, "values": {"stable_charges": null, "transition_levels": null, "formation_energy_with_fermi_level_at_valence_band_top_eV": null, "formation_energy_with_fermi_level_in_mid_gap_eV": null}, "ground_state": {"method": "r²SCAN+rVV10", "program": "our DFT code", "energy_above_hull_meV_per_atom": 39, "magnetic_order": "none"}, "notes_on_the_results": {"notes": ["Charges from +3 to −3 were calculated, in a supercell of 48 atoms whose images lie 10.0 Å apart. There, at one mean-value k-point, away from Γ, VASP relaxed 35 defect structures with PBEsol, and then, with r²SCAN+rVV10, the best at each charge that the defect held. A relaxation stops, often at its first step in the second functional, once it is predicted to gain under 4 meV more in the first or 8 meV in the second, and that gain is counted. One that runs out of steps may have up to 50 meV left. The size correction (after Kumagai and Oba) uses a static permittivity of 10.4 to 13.2 by axis, from our DFT code's perturbation theory with r²SCAN. That functional gives this crystal a direct gap of only 0.35 eV, so the permittivity is a rough one, from a coarse k-mesh that avoids the points of high symmetry.", "The band edges are HSE06's, by our DFT code, 0.8 eV apart. Aligned by the mean electrostatic potential, HSE06's valence-band top lies 0.38 eV below r²SCAN+rVV10's, and its conduction-band bottom 0.22 eV above r²SCAN+rVV10's, whose gap is 0.21 eV with the supercell's settings. These values leave out spin–orbit coupling, which hardly changes the ground state's gap. Unless it is said below, a deep level stays put while those edges move, so its depth changes by that edge's shift.", "The defect's levels aren't settled, since at a charge of −3 the whole cell rearranged. Started from the same rearrangement, the perfect supercell gains nothing that matters in PBEsol, so the rearrangement is the defect's own, and reaches too far for this cell.", "The study goes on without counting those runs of the defect, so none of the numbers below is settled. As the Fermi level rises through the gap, the defect's charge goes from 0 to −1. (0/−1) lies 0.45 eV above the valence-band top and 0.37 eV below the conduction-band bottom.", "At a charge of −1, with four unpaired electrons and 70% of the atoms' spin on one Co, it has 2 S at 2.27 to 2.30 Å and 2 Se at 2.30 Å, where Sn had 2 Se at 2.49 Å and 2 S at 2.49 to 2.52 Å. At a charge of 0, with three unpaired electrons and 77% of the atoms' spin on one Co, it has 2 S at 2.24 Å and 2 Se at 2.26 Å, where Sn had 2 Se at 2.49 Å and 2 S at 2.49 to 2.52 Å.", "Formation energy, not settled: 1.02 eV with the Fermi level in mid-gap (1.02 eV at the valence-band top and 0.65 eV at the conduction-band bottom), under the conditions of growth that favour the defect most, with chemical potentials, counted from the elements at 0 K, of −1.18 eV for Co and −1.24 eV for Sn, in equilibrium with solid SnS₂ from the Materials Project and solid CoS₂ from the Materials Project. These energies put the crystal 39 meV per atom above its competing phases of other formulas, so it is taken as level with them, which narrows the chemical potentials' range or fixes them.", "At a charge of −1 the defect can capture a hole from the valence-band top, which frees 0.45 eV. Its luminescence isn't settled, since its levels aren't, so these numbers are only for information. The atoms then move, by 2.2 amu^½ Å in mass-weighted distance, and give 0.03 eV to phonons, so the emission peaks at 0.42 eV. They relax too little within the cell for the phonons' energy to be told from noise, but by a classical estimate the band is 0.09 eV wide at half its height at 300 K. The two states' parabolas cross 1.6 eV up, which is the classical barrier to capture without light. Any error in HSE06's gap passes into these energies.", "At a charge of −3 at least one starting structure didn't settle, or rearranged the whole cell, and is left out. Where Co has a partly filled d or f shell, its levels are less sure, since r²SCAN misplaces such a shell.", "These further numbers aren't settled. Another state at a charge of −3 isn't counted, since the whole cell rearranged. If it is counted, then by r²SCAN+rVV10's own states, at +1, 0, −1, −2 and −3, the uncounted state at a charge of −3 misses being stable by 1.03 eV."]}, "run_times": {"this_property": ["Our DFT code, r²SCAN single point, 2 runs (12 atoms): 26 s (36 k-points) and 39 s (120 k-points) on 4 vCPUs (Intel Xeon).", "Our DFT code, r²SCAN single point with band energies (12 atoms, 72 k-points, bands at 84 k-points): 13 s on 16 vCPUs (AMD EPYC).", "Our DFT code, r²SCAN single point with band energies, 2 runs (12 atoms): 22 s (64 k-points, bands at 4 k-points) and 36 s (72 k-points, bands at 8 k-points) on 4 vCPUs.", "Our DFT code, HSE06 single point with band energies, 2 runs (12 atoms, 60 k-points): 3.0 min (bands at 1 k-point) and 5.2 min (bands at 5 k-points) on 16 vCPUs (AMD EPYC).", "Our DFT code, HSE06 single point (12 atoms, 60 k-points): 1.9 min on 16 vCPUs (AMD EPYC).", "Our DFT code, r²SCAN DFPT permittivity and Born charges with their ground state (12 atoms, 36 k-points): 4.1 min on 16 vCPUs (AMD EPYC).", "Our DFT code, r²SCAN DFPT Γ-point phonons with their ground state (12 atoms, 36 k-points): 16 min on 16 vCPUs (AMD EPYC).", "pydefect, finite-size charge corrections, 39 runs: 2 to 4 s each on 4 vCPUs, summing to 97 s.", "Its runs, timed or not, include those on the perfect crystal, and any on an element, but not those behind its hull of competing phases."]}}